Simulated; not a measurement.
{"material": "ZrO2 with Ce on 12.5% of the cation sites, as a (111) film at -2% biaxial strain", "wanted": "its permittivity, stiffness and piezoelectric constants", "series": ["ZrO2 with n Ce on cation sites, in a cell of 32 formula units, as a (111) film at -2% strain: the number n changes", "Fluorite oxides with 4 Ce on cation sites, in a cell of 32 formula units, as a (111) film at -2% strain: the host changes", "ZrO2 with 4 X on cation sites, in a cell of 32 formula units, as a (111) film at -2% strain: the element X changes", "ZrO2 with 4 Ce on cation sites, in a cell of 32 formula units, as a (111) film: the strain changes"], "method": "Plane-wave PAW DFT in our DFT code, at 0 K, in a neutral periodic cell of 32 formula units, Zr28Ce4O64, with a smooth cutoff centred at 570 eV (510 in HSE06). Structures were searched with the learned potential PET-MAD, and relaxed on the forces of r²SCAN+rVV10. The cations are in one fixed quasi-random arrangement. The search for the tetragonal phase leans against forms in which Hf and Zr lose their eighth bond, so such a form can lie lower. The film is a bulk cell with no surfaces, whose plane is held at this strain from the same composition's stress-free polar phase (positive is tensile). It can stretch and shear out of that plane. The other phases are clamped to that plane, each in the lowest of the orientations that fit it best. One that wasn't found may last in an orientation that fits less well. Values in r²SCAN, PBEsol and LDA are each relaxed again in that functional, on its own lattice. Gaps are between the last filled and the first empty level on four k-points that include Γ, after a search for lower electronic states, and HSE06's are on the r²SCAN+rVV10 structures. Optical permittivities and Born charges are by perturbation theory, on k-points that our DFT code refines. The ions' harmonic response, the stiffness and the Berry phases are by finite differences on the k-point (¼, ¼, ¼).", "definitions": "Permittivities are relative and at fixed strain, stiffnesses are at fixed field, and piezoelectric constants are the proper ones. All are those of one domain, with no part from moving walls, hopping defects or a change of phase. Axes 1, 2 and 3 are x, y and z, which lie along or near each cell's a, b and c. In the polar phase a is the long axis, and c points along the polarisation as counted from the fluorite structure. The tetragonal phase has a cell like the fluorite's, and its fourfold axis is that of its largest shift, which is usually a. d33f is along the normal of the film, with the plane across it clamped. A mean is a third of the trace. Stiffnesses are the slopes of the stress in the strained state, and C13 is that of σ3. The effective polar frequency is that at which one vibration with all the Born charges' strength would give the ions' part of the permittivity. The shifts are means along axis 3, for a field or a strain along it, and linearity is tested only there. Coordinations are Hoppe's effective ones.", "known_errors": ["Mean errors of r²SCAN+rVV10 against measurements at room temperature, with marks that were set beforehand: monoclinic and polar fluorites' static permittivity, 17% on 4 values (mark 25%); bulk yttria-stabilised zirconia's static permittivity, 21% on 4 values (mark 20%) and 44% on 1 change with doping, which misses; doped tetragonal and cubic films' static permittivity, 41% on 6 values (mark 25%), which misses; yttria-stabilised zirconia's optical permittivity, 9% on 1 value (mark 10%).", "For HfO2 and its alloys alone, the sizes were off by these amounts: static permittivity −31 to +145% (8 values).", "For ZrO2 and its alloys alone, the sizes were off by these amounts: static permittivity −11 to +27% (6 values); optical permittivity +9% (1 value).", "Laboratories differ by up to about half on these permittivities. Stiffnesses, piezoelectric constants, strained films and uncompensated vacancies weren't checked against measurements.", "Against denser k-meshes, in one or two doped cells, the semilocal permittivities, stiffnesses and e33 moved by 0.2% at most, and the shears' e by under 2%, but the one k-point splits tetragonal HfO2's two equal principal values by up to 6%.", "In 16 polar cells VASP, along our DFT code's patterns of shifts, differed on average by 2.9% in the ions' part of ε33, 3.7% in e33 and 0.6% in C33.", "In 3 doped hafnias, the standard deviation between two or three quasi-random arrangements was 0 to 2% in the monoclinic phase's mean static permittivity, 1 to 5% in the polar one's, 18 to 39% in the tetragonal one's and 7 to 43% in e33.", "In 5 doped zirconias, the standard deviation between two or three quasi-random arrangements was 0 to 1% in the monoclinic phase's mean static permittivity, 1 to 10% in the polar one's, 2 to 7% in the tetragonal one's and 3 to 32% in e33."], "phases": {"polar orthorhombic (Pca2₁)": {"mean_static_permittivity": {"r²SCAN+rVV10": 27.6, "r²SCAN": 28.5, "PBEsol": 29.5, "LDA": 29.5}, "static_permittivity_normal_to_the_film": {"r²SCAN+rVV10": 28.4, "r²SCAN": 29.5, "PBEsol": 30.1, "LDA": 28.7}, "static_permittivity_11_22_33": {"r²SCAN+rVV10": [22.4, 27.4, 32.9], "r²SCAN": [22.9, 28.6, 33.9], "PBEsol": [23.8, 29.7, 35.1], "LDA": [22.6, 28.3, 37.4]}, "mean_optical_permittivity": {"r²SCAN+rVV10": 5.31, "r²SCAN": 5.29, "PBEsol": 5.82, "LDA": 5.8}, "e33_C_per_m2": {"r²SCAN+rVV10": -2.42, "r²SCAN": -2.05, "PBEsol": -2.25, "LDA": -2.88}, "e31_C_per_m2": {"r²SCAN+rVV10": -1.06, "r²SCAN": -1.26, "PBEsol": -0.78, "LDA": -0.1}, "e32_C_per_m2": {"r²SCAN+rVV10": -2.0, "r²SCAN": -1.93, "PBEsol": -1.82, "LDA": -1.85}, "e15_C_per_m2": {"r²SCAN+rVV10": -0.05, "r²SCAN": -0.09, "PBEsol": -0.02, "LDA": 0.12}, "e24_C_per_m2": {"r²SCAN+rVV10": 0.84, "r²SCAN": 0.86, "PBEsol": 0.93, "LDA": 1.08}, "d33f_pm_per_V": {"r²SCAN+rVV10": -4.89, "r²SCAN": -5.51, "PBEsol": -4.74, "LDA": -4.54}, "C11_C22_C33_GPa": {"r²SCAN+rVV10": [387, 390, 374], "r²SCAN": [368, 390, 385], "PBEsol": [373, 382, 371], "LDA": [402, 404, 384]}, "C23_C13_C12_GPa": {"r²SCAN+rVV10": [140, 138, 167], "r²SCAN": [141, 130, 156], "PBEsol": [142, 141, 164], "LDA": [152, 165, 184]}, "C44_C55_C66_GPa": {"r²SCAN+rVV10": [81, 83, 118], "r²SCAN": [78, 76, 112], "PBEsol": [74, 76, 111], "LDA": [74, 81, 118]}, "gap_eV": {"r²SCAN+rVV10": 2.38, "r²SCAN": 2.34, "PBEsol": 2.1, "LDA": 2.16, "HSE06": 3.97}, "lattice_constants_A": {"r²SCAN+rVV10": [5.255, 5.083, 5.122], "r²SCAN": [5.271, 5.095, 5.137], "PBEsol": [5.238, 5.074, 5.112], "LDA": [5.19, 5.041, 5.078]}, "what_explains_them_in_r²SCAN+rVV10": {"angles_deg": [88.3, 88.5, 88.6], "volume_per_cation_site_A3": 34.16, "density_g_per_cm3": 6.286, "by_element": {"Ce": {"coordination": 6.8, "bond_A": 2.263, "bader_charge_e": 2.41, "mean_born_charge_e": 5.59, "shift_against_O_pm_per_MV_per_cm": 1.47, "shift_against_O_pm_per_percent_of_strain": -2.23}, "Zr": {"coordination": 6.7, "bond_A": 2.137, "bader_charge_e": 2.69, "mean_born_charge_e": 5.44, "shift_against_O_pm_per_MV_per_cm": 1.14, "shift_against_O_pm_per_percent_of_strain": -1.54}, "O": {"coordination": 3.4, "bond_A": 2.147, "bader_charge_e": -1.33, "mean_born_charge_e": -2.73}}, "mean_stress_in_the_plane_GPa": -7.2, "anions'_mean_polar_shift_A": 0.269, "effective_polar_frequency_per_cm": 292, "ions'_part_of_the_permittivity_33": {"linear": 27.7, "between fields of ±1 MV/cm": 27.8}, "with_the_ions_clamped": {"e33_C_per_m2": 0.66, "C33_GPa": 435}, "ions'_part_of_e33_C_per_m2": {"linear": -3.08, "between strains of ±0.5%": -3.09}}}, "tetragonal (P4₂/nmc)": {"orientation": "It has its fourfold axis at about 55° to the film's normal.", "mean_static_permittivity": {"r²SCAN+rVV10": 44.5, "r²SCAN": 48.6, "PBEsol": 47.0, "LDA": 36.7}, "static_permittivity_normal_to_the_film": {"r²SCAN+rVV10": 59.5, "r²SCAN": 64.5, "PBEsol": 62.8, "LDA": 44.5}, "static_permittivity's_principal_values": {"r²SCAN+rVV10": [20.4, 38.8, 74.2], "r²SCAN": [20.0, 42.7, 83.0], "PBEsol": [22.4, 40.8, 77.6], "LDA": [24.0, 34.1, 51.9]}, "mean_optical_permittivity": {"r²SCAN+rVV10": 5.34, "r²SCAN": 5.3, "PBEsol": 5.89, "LDA": 5.92}, "gap_eV": {"r²SCAN+rVV10": 2.66, "r²SCAN": 2.59, "PBEsol": 2.37, "LDA": 2.45, "HSE06": 4.18}, "lattice_constants_A": {"r²SCAN+rVV10": [5.235, 5.107, 5.113], "r²SCAN": [5.277, 5.125, 5.13], "PBEsol": [5.206, 5.093, 5.1], "LDA": [5.13, 5.052, 5.061]}, "share_of_Hf_and_Zr_with_eight_bonds_of_those_that_vacancies_allow": {"r²SCAN+rVV10": 1.0, "r²SCAN": 1.0, "PBEsol": 1.0, "LDA": 1.0}, "what_explains_them_in_r²SCAN+rVV10": {"angles_deg": [88.1, 88.8, 88.6], "volume_per_cation_site_A3": 34.14, "density_g_per_cm3": 6.29, "by_element": {"Ce": {"coordination": 7.5, "bond_A": 2.29, "bader_charge_e": 2.41, "mean_born_charge_e": 5.44, "shift_against_O_pm_per_MV_per_cm": 1.18}, "Zr": {"coordination": 6.7, "bond_A": 2.155, "bader_charge_e": 2.69, "mean_born_charge_e": 5.5, "shift_against_O_pm_per_MV_per_cm": 2.15}, "O": {"coordination": 3.4, "bond_A": 2.169, "bader_charge_e": -1.33, "mean_born_charge_e": -2.75}}, "mean_stress_in_the_plane_GPa": -3.0, "anions'_mean_tetragonal_shift_along_a_b_c_A": [0.24, 0.0, 0.04], "effective_polar_frequency_per_cm": 220, "ions'_part_of_the_permittivity_33": {"linear": 50.0, "between fields of ±1 MV/cm": 50.3}}}, "monoclinic (P2₁/c)": {"not_found": "It relaxed to a structure nearer to the tetragonal phase. It ended 0.09 Å rms from the pure tetragonal phase, with 0 atoms over 0.7 Å from its sites, and 6% of the way to the monoclinic phase."}}, "changes": {"from": "ZrO2 with Ce on 12.5% of the cation sites, as a (111) film at 0% biaxial strain", "the polar phase's static permittivity normal to the film": {"r²SCAN+rVV10": 0.5, "r²SCAN": 0.7, "PBEsol": 0.7, "LDA": 1.1, "methods_agree_on_the_sign": "yes"}, "the polar phase's e33, in C/m²": {"r²SCAN+rVV10": -0.67, "r²SCAN": -0.54, "PBEsol": -0.67, "LDA": -1.09, "methods_agree_on_the_sign": "yes"}, "the polar phase's d33 with its plane clamped, in pm/V": {"r²SCAN+rVV10": -2.26, "r²SCAN": -2.59, "PBEsol": -2.46, "LDA": -2.79, "methods_agree_on_the_sign": "yes"}, "the tetragonal phase's static permittivity normal to the film, with its fourfold axis at about 55° to the film's normal": {"r²SCAN+rVV10": 12.5, "r²SCAN": 9.7, "PBEsol": 14.4, "LDA": 6.4, "methods_agree_on_the_sign": "yes"}}, "r²SCAN+rVV10_structure_of_the_polar_phase": {"cell_A": [[10.507, 0.144, 0.166], [0.106, 10.165, 0.166], [0.106, 0.144, 10.242]], "fractional_positions": {"Ce": "0.9911 0.0016 0.9936; 0.7570 0.4985 0.7430; 0.4924 0.4998 0.4917; 0.5097 0.2467 0.2437", "Zr": "0.9871 0.9929 0.5011; 0.0160 0.7557 0.7510; 0.0158 0.7558 0.2511; 0.9850 0.4923 0.0021; 0.9892 0.4924 0.4955; 0.0162 0.2618 0.7490; 0.0166 0.2578 0.2552; 0.7632 0.9902 0.7479; 0.7683 0.9857 0.2522; 0.7355 0.7626 0.0066; 0.7353 0.7628 0.5020; 0.7664 0.4881 0.2496; 0.7344 0.2607 0.9948; 0.7361 0.2519 0.4974; 0.4815 0.9907 0.9999; 0.4847 0.9883 0.5053; 0.5165 0.7621 0.7599; 0.5153 0.7610 0.2510; 0.4871 0.4987 0.9994; 0.5126 0.2542 0.7506; 0.2639 0.9892 0.7498; 0.2628 0.9852 0.2533; 0.2339 0.7547 0.9989; 0.2306 0.7581 0.5031; 0.2655 0.4882 0.7505; 0.2601 0.4920 0.2474; 0.2352 0.2627 0.0019; 0.2348 0.2573 0.5016", "O": "0.8648 0.8546 0.8727; 0.8841 0.8521 0.6241; 0.8697 0.8521 0.3759; 0.8798 0.8498 0.1284; 0.9339 0.5925 0.8254; 0.8261 0.5931 0.5565; 0.9315 0.5863 0.3134; 0.8167 0.5909 0.0723; 0.8732 0.3498 0.8768; 0.8877 0.3531 0.6189; 0.8688 0.3529 0.3746; 0.8850 0.3556 0.1260; 0.9276 0.0907 0.8023; 0.8157 0.0828 0.5645; 0.9351 0.0863 0.3191; 0.8138 0.0953 0.0768; 0.6164 0.8981 0.8778; 0.6328 0.8929 0.6284; 0.6175 0.8878 0.3784; 0.6323 0.8964 0.1292; 0.6770 0.6644 0.8412; 0.5866 0.6529 0.6000; 0.6714 0.6482 0.3369; 0.5667 0.6617 0.0766; 0.6080 0.3869 0.8747; 0.6337 0.3772 0.6217; 0.6265 0.3857 0.3689; 0.6370 0.3961 0.1180; 0.6847 0.1599 0.8145; 0.5637 0.1527 0.5691; 0.6853 0.1476 0.3271; 0.5688 0.1563 0.0537; 0.3668 0.8571 0.8785; 0.3844 0.8518 0.6285; 0.3659 0.8453 0.3779; 0.3834 0.8557 0.1258; 0.4319 0.5909 0.8222; 0.3183 0.5949 0.5771; 0.4253 0.5908 0.3032; 0.3160 0.5909 0.0680; 0.3655 0.3545 0.8727; 0.3787 0.3478 0.6257; 0.3588 0.3588 0.3733; 0.3792 0.3622 0.1169; 0.4271 0.0878 0.8198; 0.3154 0.0870 0.5734; 0.4295 0.0716 0.3260; 0.3215 0.0969 0.0813; 0.1210 0.8841 0.8681; 0.1334 0.8934 0.6238; 0.1155 0.8903 0.3748; 0.1395 0.8861 0.1276; 0.1828 0.6542 0.8234; 0.0673 0.6556 0.5753; 0.1771 0.6529 0.3303; 0.0664 0.6575 0.0730; 0.1173 0.3919 0.8740; 0.1347 0.3930 0.6244; 0.1156 0.3892 0.3734; 0.1331 0.3967 0.1246; 0.1732 0.1483 0.8350; 0.0672 0.1580 0.5717; 0.1849 0.1550 0.3260; 0.0727 0.1669 0.0817"}}, "run_times": ["one phase's search with PET-MAD, and its r²SCAN+rVV10 relaxations in our DFT code, 3 runs (96 atoms): 232 to 311 s each on 4 vCPUs (AMD EPYC).", "one phase's search with PET-MAD, and its r²SCAN+rVV10 relaxations in our DFT code, 3 runs (96 atoms): 150 to 179 s each on 8 vCPUs (AMD EPYC).", "one phase's r²SCAN+rVV10 relaxations in our DFT code as a clamped film, with starts and steps from PET-MAD, 3 runs (96 atoms): 192 to 442 s each on 8 vCPUs (AMD EPYC, Intel Xeon).", "r²SCAN+rVV10 relaxations and responses to fields and strains, for 2 phases, in our DFT code (96 atoms): 4,311 s on 16 vCPUs (Intel Xeon).", "the phases relaxed again in r²SCAN, in our DFT code, with steps from PET-MAD (96 atoms): 251 s on 8 vCPUs (Intel Xeon).", "r²SCAN relaxations and responses to fields and strains, for 2 phases, in our DFT code (96 atoms): 1,201 s on 16 vCPUs (AMD EPYC).", "the phases relaxed again in PBEsol, in our DFT code, with steps from PET-MAD (96 atoms): 143 s on 8 vCPUs (AMD EPYC).", "PBEsol relaxations and responses to fields and strains, for 2 phases, in our DFT code (96 atoms): 874 s on 16 vCPUs (AMD EPYC).", "the phases relaxed again in LDA, in our DFT code, with steps from PET-MAD (96 atoms): 282 s on 8 vCPUs (Intel Xeon).", "LDA relaxations and responses to fields and strains, for 2 phases, in our DFT code (96 atoms): 3,082 s on 16 vCPUs (AMD EPYC).", "HSE06 single points in our DFT code, with a search for lower electronic states (96 atoms): 25 s on one H100."]}